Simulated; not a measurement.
{"material": "amorphous Hf₀.₈Zn₀.₂O₁.₈ on GaN", "family": "amorphous insulators on GaN and silicon carbide", "design": {"channel": "GaN", "host": "Hf", "guest": "Zn", "share": 0.2, "nitrogen": 0}, "what": "one periodic stack of amorphous Hf₀.₈Zn₀.₂O₁.₈ and GaN(0001), with two interfaces", "formula": "Ga120Hf32Zn8H18N120O81", "method": "Quenched from the melt with the learned potential PET-MAD, and partly relaxed in r²SCAN with the channel's inner planes held. The barriers use this stack's line-up, HSE06 edges for the channel, and dielectric-dependent PBE0 edges for the vibrating glass. The channel is two mirrored halves, whose backs are capped with hydrogen and face each other across a gap.", "check_against_measurements": {"summary": "Barriers for holes were compared with 18 photoemission values from three groups, mostly of simple oxides on GaN. A change of insulator within one group's values was 0.63 eV off, against 1.03 eV for predicting no change, but among the metal oxides alone it was hardly better than predicting no change. Barriers for electrons failed the same check (1.6 eV off, no better than no change), and oxynitrides, the interface's own dipole and the other properties are unchecked.", "properties": {"barrier for holes": {"bar": "missed, with an error in a change of 0.63 eV, where 0.5 was allowed and predicting no change gives 1.03", "least_change_taken_as_resolved": "0.65 eV"}}, "failed": {"barrier for electrons": "an error in a change of 1.63 eV, against a bar of 0.50 and 1.60 for predicting no change"}}, "known_limit": "Against 12 measured cases on GaN and SiC, ten of this method's conduction edges were within about 0.8 eV, as often high as low. MgO's was about 3 eV too low, and that of an oxide of Al and Ti 1.5 eV too high. So a change in the barrier for electrons between insulators was no better than predicting none.", "caveats": ["By our own rule, a cell is partly crystallised if its cations' strongest Bragg peak is over half a perfect crystal's. Glassy ones have 0.15 to 0.4 of it, and some lie between.", "The hybrid's gaps of these glasses can miss those of real films by about 2 eV either way. Silica's is 9.9 eV against a measured 8.9 (Afanas'ev and Stesmans, 2000), and MgO's barriers on GaN are 2.3 eV for holes and 0.1 for electrons, against a measured 1.2 and 2.8 (Supardan and colleagues, 2019)."], "against_photoemission": "This very pair wasn't compared. In the check's HfO₂ on GaN, the barrier for holes is 0.31 eV above the median of 2 series of measurements (whose values span 1.3 eV). This design may miss by another amount.", "quench_ps": 13.8, "partly_crystallised": false, "strongest_bragg_peak_of_the_cations": 0.328, "barriers_ev": {"electrons": 1.905, "holes": 0.82}, "r2scan_gap_at_one_k_point_ev": 2.014, "largest_force_left_ev_angstrom": 0.117, "structure_from_learned_potential": {"lattice_angstrom": [[9.567, 5.524, 0.0], [-9.567, 5.524, 0.0], [0.0, 0.0, 46.638]], "sites_fractional": [["Ga", 0.0042, 0.5003, 0.6043], ["Ga", 0.1723, 0.8362, 0.602], ["Ga", 0.0077, 0.0033, 0.6014], ["Ga", 0.1719, 0.3372, 0.6014], ["Ga", 0.3395, 0.6703, 0.6024], ["Ga", 0.3392, 0.1699, 0.6013], ["Ga", 0.5046, 0.5045, 0.6002], ["Ga", 0.671, 0.8343, 0.5998], ["Ga", 0.5072, 0.0033, 0.6016], ["Ga", 0.6705, 0.3363, 0.5996], ["Ga", 0.8433, 0.671, 0.6012], ["Ga", 0.8395, 0.1733, 0.6026], ["N", 0.1698, 0.6676, 0.5894], ["N", 0.3378, 0.002, 0.5882], ["N", 0.1719, 0.1691, 0.5878], ["N", 0.3386, 0.5045, 0.5873], ["N", 0.5051, 0.8369, 0.5874], ["N", 0.5023, 0.3363, 0.5872], ["N", 0.6744, 0.6683, 0.5874], ["N", 0.8399, 0.0047, 0.5885], ["N", 0.6737, 0.1709, 0.5874], ["N", 0.8406, 0.5023, 0.588], ["N", 0.0066, 0.8372, 0.5877], ["N", 0.0053, 0.338, 0.5885], ["Ga", 0.1667, 0.6662, 0.5468], ["Ga", 0.3338, 0.0001, 0.5462], ["Ga", 0.1674, 0.167, 0.546], ["Ga", 0.3339, 0.5008, 0.5458], ["Ga", 0.5001, 0.8337, 0.5458], ["Ga", 0.4998, 0.3335, 0.5455], ["Ga", 0.6678, 0.6666, 0.5456], ["Ga", 0.8345, 0.0012, 0.5462], ["Ga", 0.6678, 0.1668, 0.5458], ["Ga", 0.835, 0.5004, 0.5461], ["Ga", 0.0009, 0.8339, 0.5459], ["Ga", 0.0005, 0.3343, 0.5464], ["N", 0.0, 0.5, 0.5322], ["N", 0.1667, 0.8333, 0.5322], ["N", 0.0, 0.0, 0.5322], ["N", 0.1667, 0.3333, 0.5322], ["N", 0.3333, 0.6667, 0.5322], ["N", 0.3333, 0.1667, 0.5322], ["N", 0.5, 0.5, 0.5322], ["N", 0.6667, 0.8333, 0.5322], ["N", 0.5, 0.0, 0.5322], ["N", 0.6667, 0.3333, 0.5322], ["N", 0.8333, 0.6667, 0.5322], ["N", 0.8333, 0.1667, 0.5322], ["Ga", 0.0, 0.5, 0.4902], ["Ga", 0.1667, 0.8333, 0.4902], ["Ga", 0.0, 0.0, 0.4902], ["Ga", 0.1667, 0.3333, 0.4902], ["Ga", 0.3333, 0.6667, 0.4902], ["Ga", 0.3333, 0.1667, 0.4902], ["Ga", 0.5, 0.5, 0.4902], ["Ga", 0.6667, 0.8333, 0.4902], ["Ga", 0.5, 0.0, 0.4902], ["Ga", 0.6667, 0.3333, 0.4902], ["Ga", 0.8333, 0.6667, 0.4902], ["Ga", 0.8333, 0.1667, 0.4902], ["N", 0.1667, 0.6667, 0.4765], ["N", 0.3333, 1.0, 0.4765], ["N", 0.1667, 0.1667, 0.4765], ["N", 0.3333, 0.5, 0.4765], ["N", 0.5, 0.8333, 0.4765], ["N", 0.5, 0.3333, 0.4765], ["N", 0.6667, 0.6667, 0.4765], ["N", 0.8333, 1.0, 0.4765], ["N", 0.6667, 0.1667, 0.4765], ["N", 0.8333, 0.5, 0.4765], ["N", 0.0, 0.8333, 0.4765], ["N", 1.0, 0.3333, 0.4765], ["Ga", 0.1667, 0.6667, 0.4345], ["Ga", 0.3333, 1.0, 0.4345], ["Ga", 0.1667, 0.1667, 0.4345], ["Ga", 0.3333, 0.5, 0.4345], ["Ga", 0.5, 0.8333, 0.4345], ["Ga", 0.5, 0.3333, 0.4345], ["Ga", 0.6667, 0.6667, 0.4345], ["Ga", 0.8333, 1.0, 0.4345], ["Ga", 0.6667, 0.1667, 0.4345], ["Ga", 0.8333, 0.5, 0.4345], ["Ga", 0.0, 0.8333, 0.4345], ["Ga", 1.0, 0.3333, 0.4345], ["N", 0.0, 0.5, 0.4208], ["N", 0.1667, 0.8333, 0.4208], ["N", 0.0, 0.0, 0.4208], ["N", 0.1667, 0.3333, 0.4208], ["N", 0.3333, 0.6667, 0.4208], ["N", 0.3333, 0.1667, 0.4208], ["N", 0.5, 0.5, 0.4208], ["N", 0.6667, 0.8333, 0.4208], ["N", 0.5, 0.0, 0.4208], ["N", 0.6667, 0.3333, 0.4208], ["N", 0.8333, 0.6667, 0.4208], ["N", 0.8333, 0.1667, 0.4208], ["Ga", 0.0, 0.5, 0.3788], ["Ga", 0.1667, 0.8333, 0.3788], ["Ga", 0.0, 0.0, 0.3788], ["Ga", 0.1667, 0.3333, 0.3788], ["Ga", 0.3333, 0.6667, 0.3788], ["Ga", 0.3333, 0.1667, 0.3788], ["Ga", 0.5, 0.5, 0.3788], ["Ga", 0.6667, 0.8333, 0.3788], ["Ga", 0.5, 0.0, 0.3788], ["Ga", 0.6667, 0.3333, 0.3788], ["Ga", 0.8333, 0.6667, 0.3788], ["Ga", 0.8333, 0.1667, 0.3788], ["N", 0.1667, 0.6667, 0.3651], ["N", 0.3333, 1.0, 0.3651], ["N", 0.1667, 0.1667, 0.3651], ["N", 0.3333, 0.5, 0.3651], ["N", 0.5, 0.8333, 0.3651], ["N", 0.5, 0.3333, 0.3651], ["N", 0.6667, 0.6667, 0.3651], ["N", 0.8333, 1.0, 0.3651], ["N", 0.6667, 0.1667, 0.3651], ["N", 0.8333, 0.5, 0.3651], ["N", 0.0, 0.8333, 0.3651], ["N", 1.0, 0.3333, 0.3651], ["H", 0.3333, 1.0, 0.3433], ["H", 0.1667, 0.1667, 0.3433], ["H", 0.3333, 0.5, 0.3433], ["H", 0.5, 0.8333, 0.3433], ["H", 0.6667, 0.6667, 0.3433], ["H", 0.6667, 0.1667, 0.3433], ["H", 0.8333, 0.5, 0.3433], ["H", 0.0, 0.8333, 0.3433], ["H", 1.0, 0.3333, 0.3433], ["Ga", 0.9925, 0.49, 0.0003], ["Ga", 0.1587, 0.8361, 0.9986], ["Ga", 0.9931, 0.9973, 0.9994], ["Ga", 0.1569, 0.3243, 0.9993], ["Ga", 0.3289, 0.6643, 0.0051], ["Ga", 0.3323, 0.1653, 0.0019], ["Ga", 0.4991, 0.4968, 0.9967], ["Ga", 0.664, 0.835, 0.9996], ["Ga", 0.4849, 0.9925, 0.0007], ["Ga", 0.6632, 0.3318, 0.0003], ["Ga", 0.8308, 0.6612, 0.0012], ["Ga", 0.8235, 0.1636, 0.0031], ["N", 0.1606, 0.6652, 0.0115], ["N", 0.3237, 0.9947, 0.0151], ["N", 0.1627, 0.1619, 0.0136], ["N", 0.3299, 0.4956, 0.0114], ["N", 0.4951, 0.8303, 0.0145], ["N", 0.4984, 0.3365, 0.014], ["N", 0.6621, 0.6649, 0.012], ["N", 0.8276, 0.9979, 0.0144], ["N", 0.6529, 0.1611, 0.0143], ["N", 0.8304, 0.4953, 0.0148], ["N", 0.9938, 0.8306, 0.0144], ["N", 0.9951, 0.3285, 0.0153], ["Ga", 0.1645, 0.6671, 0.0556], ["Ga", 0.3321, 0.9992, 0.0562], ["Ga", 0.1657, 0.1654, 0.0554], ["Ga", 0.3334, 0.4978, 0.0553], ["Ga", 0.501, 0.8344, 0.0564], ["Ga", 0.5004, 0.3344, 0.0556], ["Ga", 0.6659, 0.6662, 0.0548], ["Ga", 0.8332, 0.9995, 0.0559], ["Ga", 0.6646, 0.1664, 0.056], ["Ga", 0.8329, 0.4993, 0.056], ["Ga", 0.9996, 0.8335, 0.0556], ["Ga", 0.9998, 0.3329, 0.0563], ["N", 0.0, 0.5, 0.0694], ["N", 0.1667, 0.8333, 0.0694], ["N", 0.0, 0.0, 0.0694], ["N", 0.1667, 0.3333, 0.0694], ["N", 0.3333, 0.6667, 0.0694], ["N", 0.3333, 0.1667, 0.0694], ["N", 0.5, 0.5, 0.0694], ["N", 0.6667, 0.8333, 0.0694], ["N", 0.5, 0.0, 0.0694], ["N", 0.6667, 0.3333, 0.0694], ["N", 0.8333, 0.6667, 0.0694], ["N", 0.8333, 0.1667, 0.0694], ["Ga", 0.0, 0.5, 0.1114], ["Ga", 0.1667, 0.8333, 0.1114], ["Ga", 0.0, 0.0, 0.1114], ["Ga", 0.1667, 0.3333, 0.1114], ["Ga", 0.3333, 0.6667, 0.1114], ["Ga", 0.3333, 0.1667, 0.1114], ["Ga", 0.5, 0.5, 0.1114], ["Ga", 0.6667, 0.8333, 0.1114], ["Ga", 0.5, 0.0, 0.1114], ["Ga", 0.6667, 0.3333, 0.1114], ["Ga", 0.8333, 0.6667, 0.1114], ["Ga", 0.8333, 0.1667, 0.1114], ["N", 0.1667, 0.6667, 0.1251], ["N", 0.3333, 1.0, 0.1251], ["N", 0.1667, 0.1667, 0.1251], ["N", 0.3333, 0.5, 0.1251], ["N", 0.5, 0.8333, 0.1251], ["N", 0.5, 0.3333, 0.1251], ["N", 0.6667, 0.6667, 0.1251], ["N", 0.8333, 1.0, 0.1251], ["N", 0.6667, 0.1667, 0.1251], ["N", 0.8333, 0.5, 0.1251], ["N", 0.0, 0.8333, 0.1251], ["N", 1.0, 0.3333, 0.1251], ["Ga", 0.1667, 0.6667, 0.1671], ["Ga", 0.3333, 1.0, 0.1671], ["Ga", 0.1667, 0.1667, 0.1671], ["Ga", 0.3333, 0.5, 0.1671], ["Ga", 0.5, 0.8333, 0.1671], ["Ga", 0.5, 0.3333, 0.1671], ["Ga", 0.6667, 0.6667, 0.1671], ["Ga", 0.8333, 1.0, 0.1671], ["Ga", 0.6667, 0.1667, 0.1671], ["Ga", 0.8333, 0.5, 0.1671], ["Ga", 0.0, 0.8333, 0.1671], ["Ga", 1.0, 0.3333, 0.1671], ["N", 0.0, 0.5, 0.1808], ["N", 0.1667, 0.8333, 0.1808], ["N", 0.0, 0.0, 0.1808], ["N", 0.1667, 0.3333, 0.1808], ["N", 0.3333, 0.6667, 0.1808], ["N", 0.3333, 0.1667, 0.1808], ["N", 0.5, 0.5, 0.1808], ["N", 0.6667, 0.8333, 0.1808], ["N", 0.5, 0.0, 0.1808], ["N", 0.6667, 0.3333, 0.1808], ["N", 0.8333, 0.6667, 0.1808], ["N", 0.8333, 0.1667, 0.1808], ["Ga", 0.0, 0.5, 0.2227], ["Ga", 0.1667, 0.8333, 0.2227], ["Ga", 0.0, 0.0, 0.2227], ["Ga", 0.1667, 0.3333, 0.2227], ["Ga", 0.3333, 0.6667, 0.2227], ["Ga", 0.3333, 0.1667, 0.2227], ["Ga", 0.5, 0.5, 0.2227], ["Ga", 0.6667, 0.8333, 0.2227], ["Ga", 0.5, 0.0, 0.2227], ["Ga", 0.6667, 0.3333, 0.2227], ["Ga", 0.8333, 0.6667, 0.2227], ["Ga", 0.8333, 0.1667, 0.2227], ["N", 0.1667, 0.6667, 0.2365], ["N", 0.3333, 1.0, 0.2365], ["N", 0.1667, 0.1667, 0.2365], ["N", 0.3333, 0.5, 0.2365], ["N", 0.5, 0.8333, 0.2365], ["N", 0.5, 0.3333, 0.2365], ["N", 0.6667, 0.6667, 0.2365], ["N", 0.8333, 1.0, 0.2365], ["N", 0.6667, 0.1667, 0.2365], ["N", 0.8333, 0.5, 0.2365], ["N", 0.0, 0.8333, 0.2365], ["N", 1.0, 0.3333, 0.2365], ["H", 0.3333, 1.0, 0.2583], ["H", 0.1667, 0.1667, 0.2583], ["H", 0.3333, 0.5, 0.2583], ["H", 0.5, 0.8333, 0.2583], ["H", 0.6667, 0.6667, 0.2583], ["H", 0.6667, 0.1667, 0.2583], ["H", 0.8333, 0.5, 0.2583], ["H", 0.0, 0.8333, 0.2583], ["H", 1.0, 0.3333, 0.2583], ["Hf", 0.3337, 0.3537, 0.6658], ["O", 0.0654, 0.1539, 0.7571], ["O", 0.5244, 0.4557, 0.8468], ["O", 0.8973, 0.8069, 0.7476], ["Zn", 0.3837, 0.2068, 0.7158], ["O", 0.5382, 0.1388, 0.9236], ["O", 0.0953, 0.2765, 0.9016], ["O", 0.9204, 0.2859, 0.8505], ["O", 0.2985, 0.8683, 0.9024], ["O", 0.9678, 0.7819, 0.8047], ["O", 0.7899, 0.1586, 0.9643], ["Hf", 0.6918, 0.5179, 0.6627], ["O", 0.9828, 0.292, 0.7952], ["O", 0.9299, 0.3899, 0.9088], ["Hf", 0.3129, 0.0039, 0.9341], ["O", 0.4645, 0.1315, 0.8489], ["Hf", 0.252, 0.8789, 0.7246], ["O", 0.5197, 0.5188, 0.6409], ["Hf", 0.5321, 0.1698, 0.6657], ["O", 0.8921, 0.706, 0.8636], ["O", 0.3737, 0.3526, 0.7413], ["O", 0.0743, 0.8535, 0.6956], ["O", 0.5664, 0.8677, 0.908], ["Hf", 0.1866, 0.883, 0.8006], ["O", 0.7534, 0.2368, 0.757], ["Hf", 0.9637, 0.2674, 0.9378], ["O", 0.8581, 0.1745, 0.6423], ["O", 0.5162, 0.3565, 0.6852], ["O", 0.1512, 0.6167, 0.8813], ["O", 0.6759, 0.3601, 0.9607], ["Hf", 0.6025, 0.889, 0.7317], ["O", 0.5518, 0.7017, 0.7442], ["Hf", 0.4029, 0.2544, 0.8303], ["O", 0.1605, 0.839, 0.6423], ["Zn", 0.7706, 0.9834, 0.8826], ["Hf", 0.451, 0.6096, 0.8403], ["O", 0.1166, 0.2897, 0.9619], ["O", 0.8566, 0.5538, 0.6912], ["O", 0.5036, 0.6096, 0.8887], ["Hf", 0.0699, 0.4064, 0.8747], ["O", 0.9522, 0.348, 0.7127], ["O", 0.6885, 0.5158, 0.7353], ["O", 0.1535, 0.4467, 0.7566], ["Hf", 0.8298, 0.1415, 0.82], ["O", 0.6795, 0.7302, 0.8432], ["O", 0.0044, 0.4998, 0.6453], ["Hf", 0.3623, 0.7324, 0.8951], ["O", 0.3225, 0.1812, 0.9125], ["O", 0.2078, 0.0671, 0.8048], ["O", 0.7958, 0.0316, 0.7433], ["Hf", 0.1706, 0.0106, 0.6667], ["O", 0.7538, 0.74, 0.9133], ["Hf", 0.5115, 0.3117, 0.9336], ["O", 0.1507, 0.8724, 0.9597], ["O", 0.4318, 0.7776, 0.8533], ["Hf", 0.9436, 0.8182, 0.9363], ["O", 0.6491, 0.1117, 0.8051], ["Zn", 0.9072, 0.9627, 0.7644], ["Zn", 0.8405, 0.0015, 0.6505], ["Hf", 0.2025, 0.4467, 0.7974], ["O", 0.6714, 0.4525, 0.9068], ["O", 0.5527, 0.2332, 0.7339], ["O", 0.2166, 0.1837, 0.6901], ["O", 0.631, 0.8393, 0.9607], ["Hf", 0.8517, 0.4875, 0.9343], ["O", 0.6688, 0.6572, 0.6894], ["Hf", 0.6832, 0.5994, 0.8773], ["O", 0.1973, 0.3459, 0.6397], ["O", 0.3546, 0.0327, 0.6903], ["O", 0.9246, 0.5151, 0.7512], ["O", 0.8536, 0.648, 0.9622], ["Hf", 0.7579, 0.3761, 0.7259], ["O", 0.2798, 0.0508, 0.7473], ["Hf", 0.1398, 0.1274, 0.889], ["O", 0.1739, 0.6879, 0.702], ["Zn", 0.8382, 0.7087, 0.7136], ["O", 0.3777, 0.1715, 0.9641], ["O", 0.8184, 0.0913, 0.9162], ["O", 0.3446, 0.1737, 0.6421], ["O", 0.3557, 0.6358, 0.9312], ["O", 0.1028, 0.9337, 0.9056], ["Hf", 0.5525, 0.6772, 0.9323], ["O", 0.7089, 0.2536, 0.688], ["Hf", 0.0429, 0.6703, 0.6686], ["O", 0.6549, 0.3456, 0.639], ["Hf", 0.6284, 0.0222, 0.9375], ["O", 0.8629, 0.9852, 0.8061], ["O", 0.2392, 0.2025, 0.8554], ["Hf", 0.5374, 0.1256, 0.7692], ["O", 0.4563, 0.9398, 0.7413], ["Zn", 0.9366, 0.6777, 0.7663], ["O", 0.4692, 0.2387, 0.7903], ["O", 0.3696, 0.6865, 0.6408], ["Hf", 0.497, 0.9831, 0.8356], ["Hf", 0.8813, 0.8517, 0.8333], ["O", 0.6862, 0.8292, 0.6394], ["O", 0.1584, 0.7804, 0.7616], ["Hf", 0.5189, 0.7051, 0.6651], ["Hf", 0.5244, 0.5319, 0.7249], ["O", 0.9476, 0.9931, 0.8667], ["O", 0.97, 0.4477, 0.9616], ["O", 0.3948, 0.948, 0.7981], ["O", 0.2337, 0.4736, 0.846], ["O", 0.3883, 0.6199, 0.8022], ["Zn", 0.0937, 0.5452, 0.731], ["O", 0.9531, 0.9629, 0.9613], ["O", 0.5266, 0.0338, 0.6398], ["O", 0.6862, 0.0166, 0.8509], ["O", 0.9763, 0.6662, 0.9152], ["O", 0.0129, 0.0012, 0.6423], ["Hf", 0.2554, 0.1968, 0.7689], ["Hf", 0.9478, 0.2529, 0.7505], ["O", 0.1927, 0.8414, 0.8423], ["O", 0.5104, 0.4961, 0.9553], ["O", 0.8619, 0.6591, 0.6409], ["O", 0.4442, 0.9515, 0.9619], ["Zn", 0.8968, 0.319, 0.6701], ["Hf", 0.0943, 0.7668, 0.8793], ["O", 0.291, 0.3352, 0.8017], ["O", 0.576, 0.8662, 0.6912], ["O", 0.3931, 0.5251, 0.6907]]}, "structure_after_r2scan": {"lattice_angstrom": [[9.567, 5.524, 0.0], [-9.567, 5.524, 0.0], [0.0, 0.0, 46.638]], "sites_fractional": [["Ga", 0.0041, 0.5007, 0.6042], ["Ga", 0.1718, 0.8359, 0.602], ["Ga", 0.0074, 0.003, 0.6015], ["Ga", 0.1718, 0.3372, 0.6012], ["Ga", 0.3395, 0.6703, 0.6023], ["Ga", 0.3387, 0.1696, 0.6012], ["Ga", 0.5043, 0.5043, 0.6002], ["Ga", 0.6706, 0.8341, 0.5998], ["Ga", 0.507, 0.0035, 0.6015], ["Ga", 0.6702, 0.3363, 0.5996], ["Ga", 0.8423, 0.6705, 0.6012], ["Ga", 0.8394, 0.1734, 0.6027], ["N", 0.1698, 0.6678, 0.5893], ["N", 0.3374, 0.0018, 0.5881], ["N", 0.1715, 0.1688, 0.5877], ["N", 0.3386, 0.5045, 0.5872], ["N", 0.5053, 0.8373, 0.5873], ["N", 0.502, 0.3361, 0.5871], ["N", 0.6739, 0.6682, 0.5873], ["N", 0.8397, 0.0048, 0.5885], ["N", 0.6738, 0.1711, 0.5874], ["N", 0.8404, 0.5023, 0.5879], ["N", 0.0061, 0.837, 0.5877], ["N", 0.0052, 0.3381, 0.5884], ["Ga", 0.1667, 0.6663, 0.5469], ["Ga", 0.3337, 0.0001, 0.5462], ["Ga", 0.1673, 0.167, 0.546], ["Ga", 0.3339, 0.5008, 0.5459], ["Ga", 0.5002, 0.8338, 0.5459], ["Ga", 0.4998, 0.3335, 0.5456], ["Ga", 0.6678, 0.6666, 0.5457], ["Ga", 0.8345, 0.0013, 0.5463], ["Ga", 0.6678, 0.1669, 0.5459], ["Ga", 0.8351, 0.5005, 0.5462], ["Ga", 0.0008, 0.8339, 0.546], ["Ga", 0.0004, 0.3344, 0.5465], ["N", 0.0, 0.5, 0.5322], ["N", 0.1667, 0.8333, 0.5322], ["N", 0.0, 0.0, 0.5322], ["N", 0.1667, 0.3333, 0.5322], ["N", 0.3333, 0.6667, 0.5322], ["N", 0.3333, 0.1667, 0.5322], ["N", 0.5, 0.5, 0.5322], ["N", 0.6667, 0.8333, 0.5322], ["N", 0.5, 0.0, 0.5322], ["N", 0.6667, 0.3333, 0.5322], ["N", 0.8333, 0.6667, 0.5322], ["N", 0.8333, 0.1667, 0.5322], ["Ga", 0.0, 0.5, 0.4902], ["Ga", 0.1667, 0.8333, 0.4902], ["Ga", 0.0, 0.0, 0.4902], ["Ga", 0.1667, 0.3333, 0.4902], ["Ga", 0.3333, 0.6667, 0.4902], ["Ga", 0.3333, 0.1667, 0.4902], ["Ga", 0.5, 0.5, 0.4902], ["Ga", 0.6667, 0.8333, 0.4902], ["Ga", 0.5, 0.0, 0.4902], ["Ga", 0.6667, 0.3333, 0.4902], ["Ga", 0.8333, 0.6667, 0.4902], ["Ga", 0.8333, 0.1667, 0.4902], ["N", 0.1667, 0.6667, 0.4765], ["N", 0.3333, 1.0, 0.4765], ["N", 0.1667, 0.1667, 0.4765], ["N", 0.3333, 0.5, 0.4765], ["N", 0.5, 0.8333, 0.4765], ["N", 0.5, 0.3333, 0.4765], ["N", 0.6667, 0.6667, 0.4765], ["N", 0.8333, 1.0, 0.4765], ["N", 0.6667, 0.1667, 0.4765], ["N", 0.8333, 0.5, 0.4765], ["N", 0.0, 0.8333, 0.4765], ["N", 1.0, 0.3333, 0.4765], ["Ga", 0.1667, 0.6667, 0.4345], ["Ga", 0.3333, 1.0, 0.4345], ["Ga", 0.1667, 0.1667, 0.4345], ["Ga", 0.3333, 0.5, 0.4345], ["Ga", 0.5, 0.8333, 0.4345], ["Ga", 0.5, 0.3333, 0.4345], ["Ga", 0.6667, 0.6667, 0.4345], ["Ga", 0.8333, 1.0, 0.4345], ["Ga", 0.6667, 0.1667, 0.4345], ["Ga", 0.8333, 0.5, 0.4345], ["Ga", 0.0, 0.8333, 0.4345], ["Ga", 1.0, 0.3333, 0.4345], ["N", 0.0, 0.5, 0.4208], ["N", 0.1667, 0.8333, 0.4208], ["N", 0.0, 0.0, 0.4208], ["N", 0.1667, 0.3333, 0.4208], ["N", 0.3333, 0.6667, 0.4208], ["N", 0.3333, 0.1667, 0.4208], ["N", 0.5, 0.5, 0.4208], ["N", 0.6667, 0.8333, 0.4208], ["N", 0.5, 0.0, 0.4208], ["N", 0.6667, 0.3333, 0.4208], ["N", 0.8333, 0.6667, 0.4208], ["N", 0.8333, 0.1667, 0.4208], ["Ga", 0.0, 0.5, 0.3788], ["Ga", 0.1667, 0.8333, 0.3788], ["Ga", 0.0, 0.0, 0.3788], ["Ga", 0.1667, 0.3333, 0.3788], ["Ga", 0.3333, 0.6667, 0.3788], ["Ga", 0.3333, 0.1667, 0.3788], ["Ga", 0.5, 0.5, 0.3788], ["Ga", 0.6667, 0.8333, 0.3788], ["Ga", 0.5, 0.0, 0.3788], ["Ga", 0.6667, 0.3333, 0.3788], ["Ga", 0.8333, 0.6667, 0.3788], ["Ga", 0.8333, 0.1667, 0.3788], ["N", 0.1667, 0.6667, 0.3651], ["N", 0.3333, 1.0, 0.3651], ["N", 0.1667, 0.1667, 0.3651], ["N", 0.3333, 0.5, 0.3651], ["N", 0.5, 0.8333, 0.3651], ["N", 0.5, 0.3333, 0.3651], ["N", 0.6667, 0.6667, 0.3651], ["N", 0.8333, 1.0, 0.3651], ["N", 0.6667, 0.1667, 0.3651], ["N", 0.8333, 0.5, 0.3651], ["N", 0.0, 0.8333, 0.3651], ["N", 1.0, 0.3333, 0.3651], ["H", 0.3333, 1.0, 0.3433], ["H", 0.1667, 0.1667, 0.3433], ["H", 0.3333, 0.5, 0.3433], ["H", 0.5, 0.8333, 0.3433], ["H", 0.6667, 0.6667, 0.3433], ["H", 0.6667, 0.1667, 0.3433], ["H", 0.8333, 0.5, 0.3433], ["H", 0.0, 0.8333, 0.3433], ["H", 1.0, 0.3333, 0.3433], ["Ga", 0.9931, 0.4903, 0.0], ["Ga", 0.1596, 0.8366, 0.9983], ["Ga", 0.9937, 0.9976, 0.999], ["Ga", 0.1574, 0.3244, 0.999], ["Ga", 0.33, 0.6654, 0.0043], ["Ga", 0.3331, 0.1656, 0.0016], ["Ga", 0.4997, 0.4972, 0.9966], ["Ga", 0.6644, 0.835, 0.9995], ["Ga", 0.4858, 0.9929, 0.0005], ["Ga", 0.6636, 0.3321, 1.0], ["Ga", 0.8317, 0.6617, 0.001], ["Ga", 0.8242, 0.1642, 0.0028], ["N", 0.1613, 0.6656, 0.0115], ["N", 0.3246, 0.9951, 0.0149], ["N", 0.1635, 0.162, 0.0134], ["N", 0.3303, 0.4963, 0.0113], ["N", 0.4958, 0.8308, 0.0145], ["N", 0.4992, 0.3368, 0.0139], ["N", 0.6629, 0.6652, 0.012], ["N", 0.8283, 0.9984, 0.0143], ["N", 0.6537, 0.1617, 0.0142], ["N", 0.8309, 0.4957, 0.0146], ["N", 0.9946, 0.8312, 0.0142], ["N", 0.9956, 0.3287, 0.0152], ["Ga", 0.1646, 0.6671, 0.0553], ["Ga", 0.3321, 0.9992, 0.056], ["Ga", 0.1658, 0.1653, 0.0552], ["Ga", 0.3334, 0.498, 0.0551], ["Ga", 0.5009, 0.8344, 0.0563], ["Ga", 0.5005, 0.3344, 0.0554], ["Ga", 0.666, 0.6663, 0.0547], ["Ga", 0.8333, 0.9996, 0.0557], ["Ga", 0.6645, 0.1664, 0.0558], ["Ga", 0.8328, 0.4993, 0.0559], ["Ga", 0.9996, 0.8336, 0.0554], ["Ga", 0.9998, 0.3329, 0.0561], ["N", 0.0, 0.5, 0.0694], ["N", 0.1667, 0.8333, 0.0694], ["N", 0.0, 0.0, 0.0694], ["N", 0.1667, 0.3333, 0.0694], ["N", 0.3333, 0.6667, 0.0694], ["N", 0.3333, 0.1667, 0.0694], ["N", 0.5, 0.5, 0.0694], ["N", 0.6667, 0.8333, 0.0694], ["N", 0.5, 0.0, 0.0694], ["N", 0.6667, 0.3333, 0.0694], ["N", 0.8333, 0.6667, 0.0694], ["N", 0.8333, 0.1667, 0.0694], ["Ga", 0.0, 0.5, 0.1114], ["Ga", 0.1667, 0.8333, 0.1114], ["Ga", 0.0, 0.0, 0.1114], ["Ga", 0.1667, 0.3333, 0.1114], ["Ga", 0.3333, 0.6667, 0.1114], ["Ga", 0.3333, 0.1667, 0.1114], ["Ga", 0.5, 0.5, 0.1114], ["Ga", 0.6667, 0.8333, 0.1114], ["Ga", 0.5, 0.0, 0.1114], ["Ga", 0.6667, 0.3333, 0.1114], ["Ga", 0.8333, 0.6667, 0.1114], ["Ga", 0.8333, 0.1667, 0.1114], ["N", 0.1667, 0.6667, 0.1251], ["N", 0.3333, 1.0, 0.1251], ["N", 0.1667, 0.1667, 0.1251], ["N", 0.3333, 0.5, 0.1251], ["N", 0.5, 0.8333, 0.1251], ["N", 0.5, 0.3333, 0.1251], ["N", 0.6667, 0.6667, 0.1251], ["N", 0.8333, 1.0, 0.1251], ["N", 0.6667, 0.1667, 0.1251], ["N", 0.8333, 0.5, 0.1251], ["N", 0.0, 0.8333, 0.1251], ["N", 1.0, 0.3333, 0.1251], ["Ga", 0.1667, 0.6667, 0.1671], ["Ga", 0.3333, 1.0, 0.1671], ["Ga", 0.1667, 0.1667, 0.1671], ["Ga", 0.3333, 0.5, 0.1671], ["Ga", 0.5, 0.8333, 0.1671], ["Ga", 0.5, 0.3333, 0.1671], ["Ga", 0.6667, 0.6667, 0.1671], ["Ga", 0.8333, 1.0, 0.1671], ["Ga", 0.6667, 0.1667, 0.1671], ["Ga", 0.8333, 0.5, 0.1671], ["Ga", 0.0, 0.8333, 0.1671], ["Ga", 1.0, 0.3333, 0.1671], ["N", 0.0, 0.5, 0.1808], ["N", 0.1667, 0.8333, 0.1808], ["N", 0.0, 0.0, 0.1808], ["N", 0.1667, 0.3333, 0.1808], ["N", 0.3333, 0.6667, 0.1808], ["N", 0.3333, 0.1667, 0.1808], ["N", 0.5, 0.5, 0.1808], ["N", 0.6667, 0.8333, 0.1808], ["N", 0.5, 0.0, 0.1808], ["N", 0.6667, 0.3333, 0.1808], ["N", 0.8333, 0.6667, 0.1808], ["N", 0.8333, 0.1667, 0.1808], ["Ga", 0.0, 0.5, 0.2227], ["Ga", 0.1667, 0.8333, 0.2227], ["Ga", 0.0, 0.0, 0.2227], ["Ga", 0.1667, 0.3333, 0.2227], ["Ga", 0.3333, 0.6667, 0.2227], ["Ga", 0.3333, 0.1667, 0.2227], ["Ga", 0.5, 0.5, 0.2227], ["Ga", 0.6667, 0.8333, 0.2227], ["Ga", 0.5, 0.0, 0.2227], ["Ga", 0.6667, 0.3333, 0.2227], ["Ga", 0.8333, 0.6667, 0.2227], ["Ga", 0.8333, 0.1667, 0.2227], ["N", 0.1667, 0.6667, 0.2365], ["N", 0.3333, 1.0, 0.2365], ["N", 0.1667, 0.1667, 0.2365], ["N", 0.3333, 0.5, 0.2365], ["N", 0.5, 0.8333, 0.2365], ["N", 0.5, 0.3333, 0.2365], ["N", 0.6667, 0.6667, 0.2365], ["N", 0.8333, 1.0, 0.2365], ["N", 0.6667, 0.1667, 0.2365], ["N", 0.8333, 0.5, 0.2365], ["N", 0.0, 0.8333, 0.2365], ["N", 1.0, 0.3333, 0.2365], ["H", 0.3333, 1.0, 0.2583], ["H", 0.1667, 0.1667, 0.2583], ["H", 0.3333, 0.5, 0.2583], ["H", 0.5, 0.8333, 0.2583], ["H", 0.6667, 0.6667, 0.2583], ["H", 0.6667, 0.1667, 0.2583], ["H", 0.8333, 0.5, 0.2583], ["H", 0.0, 0.8333, 0.2583], ["H", 1.0, 0.3333, 0.2583], ["Hf", 0.332, 0.3529, 0.6658], ["O", 0.0661, 0.1536, 0.7568], ["O", 0.5247, 0.4545, 0.8468], ["O", 0.8971, 0.8063, 0.7477], ["Zn", 0.3821, 0.2061, 0.7158], ["O", 0.5385, 0.1381, 0.9234], ["O", 0.0964, 0.2783, 0.9013], ["O", 0.9212, 0.2908, 0.8501], ["O", 0.3003, 0.8695, 0.902], ["O", 0.9678, 0.7812, 0.8048], ["O", 0.7906, 0.1583, 0.9642], ["Hf", 0.6915, 0.517, 0.6629], ["O", 0.9798, 0.2875, 0.7951], ["O", 0.9292, 0.39, 0.9088], ["Hf", 0.3134, 0.0038, 0.9338], ["O", 0.4668, 0.132, 0.8486], ["Hf", 0.2526, 0.8784, 0.7246], ["O", 0.5191, 0.5181, 0.6407], ["Hf", 0.5315, 0.1701, 0.6658], ["O", 0.8921, 0.7044, 0.8635], ["O", 0.3721, 0.3519, 0.7413], ["O", 0.0747, 0.8529, 0.6955], ["O", 0.5666, 0.8676, 0.9079], ["Hf", 0.1874, 0.8823, 0.8003], ["O", 0.7526, 0.2346, 0.7567], ["Hf", 0.9647, 0.2678, 0.9375], ["O", 0.8584, 0.1747, 0.6423], ["O", 0.5141, 0.3545, 0.6848], ["O", 0.1513, 0.6177, 0.881], ["O", 0.676, 0.3588, 0.9605], ["Hf", 0.6031, 0.8901, 0.7316], ["O", 0.552, 0.7031, 0.7439], ["Hf", 0.4034, 0.2532, 0.8301], ["O", 0.1592, 0.8382, 0.6422], ["Zn", 0.7693, 0.9768, 0.883], ["Hf", 0.451, 0.6085, 0.8402], ["O", 0.1172, 0.2891, 0.9617], ["O", 0.8561, 0.5533, 0.6911], ["O", 0.5043, 0.6088, 0.8889], ["Hf", 0.0685, 0.407, 0.8747], ["O", 0.9531, 0.3498, 0.7129], ["O", 0.6853, 0.5146, 0.7344], ["O", 0.1519, 0.4472, 0.7574], ["Hf", 0.8294, 0.1399, 0.8207], ["O", 0.6796, 0.729, 0.8431], ["O", 0.005, 0.5018, 0.6451], ["Hf", 0.3618, 0.732, 0.895], ["O", 0.3237, 0.1808, 0.9123], ["O", 0.2101, 0.0664, 0.805], ["O", 0.7973, 0.031, 0.7426], ["Hf", 0.1702, 0.01, 0.6669], ["O", 0.7544, 0.7416, 0.9128], ["Hf", 0.5123, 0.3107, 0.9331], ["O", 0.1514, 0.8708, 0.9595], ["O", 0.4317, 0.7763, 0.8533], ["Hf", 0.9434, 0.8185, 0.9358], ["O", 0.6501, 0.109, 0.805], ["Zn", 0.9074, 0.9623, 0.7645], ["Zn", 0.8401, 0.0011, 0.6509], ["Hf", 0.1997, 0.4429, 0.7982], ["O", 0.6729, 0.4524, 0.9068], ["O", 0.5514, 0.2315, 0.7339], ["O", 0.2149, 0.1828, 0.6899], ["O", 0.6318, 0.8385, 0.9606], ["Hf", 0.8524, 0.4886, 0.9341], ["O", 0.6666, 0.6559, 0.6891], ["Hf", 0.683, 0.5977, 0.8768], ["O", 0.1967, 0.3447, 0.6394], ["O", 0.3541, 0.0314, 0.6901], ["O", 0.9206, 0.5147, 0.7514], ["O", 0.8532, 0.6488, 0.962], ["Hf", 0.7565, 0.3754, 0.726], ["O", 0.2768, 0.0485, 0.7472], ["Hf", 0.1408, 0.1288, 0.8891], ["O", 0.1737, 0.6863, 0.7023], ["Zn", 0.8343, 0.7067, 0.7141], ["O", 0.3785, 0.1713, 0.9639], ["O", 0.8194, 0.0915, 0.916], ["O", 0.3436, 0.173, 0.6418], ["O", 0.3562, 0.6361, 0.9313], ["O", 0.1036, 0.9344, 0.9056], ["Hf", 0.5523, 0.6759, 0.9321], ["O", 0.71, 0.2565, 0.6876], ["Hf", 0.0431, 0.6699, 0.6691], ["O", 0.6528, 0.3455, 0.6387], ["Hf", 0.6297, 0.0222, 0.9372], ["O", 0.8626, 0.9836, 0.8063], ["O", 0.239, 0.1997, 0.8554], ["Hf", 0.5379, 0.1247, 0.7692], ["O", 0.4564, 0.94, 0.7409], ["Zn", 0.9329, 0.6761, 0.7673], ["O", 0.4696, 0.2383, 0.7901], ["O", 0.371, 0.686, 0.6405], ["Hf", 0.4983, 0.9832, 0.8356], ["Hf", 0.8815, 0.851, 0.8334], ["O", 0.6853, 0.8287, 0.6393], ["O", 0.1576, 0.7781, 0.7613], ["Hf", 0.5189, 0.7053, 0.6652], ["Hf", 0.521, 0.5315, 0.7249], ["O", 0.9499, 0.9943, 0.8665], ["O", 0.9704, 0.448, 0.9616], ["O", 0.3956, 0.9474, 0.7981], ["O", 0.233, 0.4721, 0.8463], ["O", 0.3874, 0.6159, 0.8023], ["Zn", 0.0929, 0.5487, 0.7327], ["O", 0.9552, 0.964, 0.9609], ["O", 0.5248, 0.0349, 0.6396], ["O", 0.6867, 0.0166, 0.8515], ["O", 0.9777, 0.6669, 0.9153], ["O", 0.0133, 0.0013, 0.6421], ["Hf", 0.255, 0.1958, 0.7688], ["Hf", 0.947, 0.2514, 0.7505], ["O", 0.1916, 0.839, 0.8421], ["O", 0.5126, 0.4974, 0.9555], ["O", 0.8586, 0.6578, 0.6407], ["O", 0.4453, 0.9512, 0.9618], ["Zn", 0.8992, 0.319, 0.6706], ["Hf", 0.0957, 0.768, 0.8793], ["O", 0.2892, 0.3321, 0.8019], ["O", 0.579, 0.868, 0.6911], ["O", 0.3922, 0.5247, 0.6905]]}, "definitions": "The barrier for holes is the channel's valence edge less the insulator's, and that for electrons is the insulator's conduction edge less the channel's. By our own rule, the glass's valence edge passes over one filled level for every 20 anions, which in oxides usually puts it 0.2 to 0.7 eV under the highest, and with nitrogen can put it further. Its conduction edge passes over up to as many empty levels that are spread over fewer than ten atoms.", "run_times": ["r²SCAN and HSE06 on the channel's crystal (4 atoms): 11 s on 16 vCPUs (Intel Xeon).", "melt, quench and vibrations of the glass with PET-MAD, 6 runs (98 atoms): 1,571 to 3,430 s each on 4 vCPUs (AMD EPYC).", "r²SCAN relaxation of the glass in the DFT code, 6 runs (98 atoms): 182 to 268 s each on 16 vCPUs (AMD EPYC, Intel Xeon).", "levels of the glass in the DFT code, once with HSE06 and twice with dielectric-dependent PBE0, 6 runs (98 atoms): 404 to 908 s each on 16 vCPUs (AMD EPYC, Intel Xeon).", "melt and quench of the insulator on the channel with PET-MAD, 10 runs (289 atoms): 1,062 to 3,374 s each on 16 vCPUs (AMD EPYC, Intel Xeon).", "r²SCAN relaxation of the stack in the DFT code, 10 runs (379 atoms): 439 to 1,462 s each on 16 vCPUs (AMD EPYC, Intel Xeon)."]}